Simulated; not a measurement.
{"formula": "Sr2Cu6ZnAl", "space_group": "C2/m", "property": "plasma frequency and Fermi velocity", "method": {"name": "r²SCAN", "program": "The DFT code and BoltzTraP2 26.3.1", "known_error": "In our tests on 28 metals, its plasma frequencies missed the measured ones by 13% in the median and were mostly too high, most of all in the magnets Fe and FeSn, at 1.7 and 2.6 times the measured."}, "notes": ["BoltzTraP2 interpolated the bands from 2380 irreducible k-points. The sums over the Fermi surface are at 300 K, without spin–orbit coupling. The plasma frequency is Drude's, unscreened. All electrons are taken to have one mean free path λ, which isn't calculated. Correlations that make electrons heavier are left out."], "structure": {"cell": {"a": 12.252, "b": 5.098, "c": 8.271, "beta": 132.51}, "sites": [["Sr", "4i", 0.2542, 0, 0.8148], ["Cu", "4i", 0.2499, 0, 0.4102], ["Cu", "8j", 0.0363, 0.247, 0.2885], ["Zn", "2a", 0, 0, 0], ["Al", "2d", 0, 0.5, 0.5]], "relaxed_in": "r²SCAN", "starting_structure": "a calculated one from the Alexandria database"}, "values": {"plasma_frequency_eV": 4.01, "rms_fermi_velocity_1e5_m_per_s": 5.49, "resistivity_times_mean_free_path_1e-16_ohm_m2": 17.6, "lowest_plasma_frequency_eV": 3.35, "highest_plasma_frequency_eV": 4.35, "resistivity_times_mean_free_path_along_best_axis_1e-16_ohm_m2": 15.2, "resistivity_times_mean_free_path_along_worst_axis_1e-16_ohm_m2": 23.3}, "ground_state": {"method": "r²SCAN", "program": "dft", "energy_above_hull_meV_per_atom": 73, "magnetic_order": "none"}, "notes_on_the_results": {"notes": ["The plasma frequency is 4.35 eV at 8° from [10−1], 4.26 along b and 3.35 at 21° from the normal to the bc plane, with a root mean square of 4.01. On their own k-mesh, these sums have 0.39 states per eV and atom at the Fermi level.", "The resistivity times λ is 15.2 × 10⁻¹⁶ Ω m² at 8° from [10−1], 16.3 along b and 23.3 at 20° from the normal to the bc plane, with a harmonic mean of 17.6."]}, "run_times": {"this_property": ["r²SCAN single point with band energies, 9 runs (10 atoms, 256 k-points): from 18 s (bands at 320 k-points) to 68 s (bands at 794 k-points) on 16 vCPUs, summing to 4.8 min.", "BoltzTraP2, band interpolation and Boltzmann transport, 4 runs (10 atoms, 5 bands): from 5 s (112 irreducible k-points) to 27 s (2,380 irreducible k-points) on 4 vCPUs (Intel Xeon), summing to 46 s.", "Together these used 80 vCPU-minutes."]}}